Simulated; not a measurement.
{"step": "SiH2OC(CH3)(CHC(CH3)(O))* → acac* + SiH2*", "abbreviations": {"acac": "acetylacetonate, C5H7O2"}, "face": "ScSi(010)", "about": "Part of a network of reactions for the thermal atomic layer deposition of ScSi on itself. The slab was cut from the crystal at rev-vdW-DF2's lattice (a = 3.975, b = 9.870, c = 3.658 Å), and is 7.6 Å thick, with its lowest 50% of atoms held and Sc and Si outermost. In rev-vdW-DF2 it had the lowest surface energy of 26 endings of 9 low-index faces that aren't polar, each in its smallest cell, at chemical potentials midway between those of the film's equilibria with its two neighbouring solids. In rev-vdW-DF2's tests of this slab with Cl, CO and an adatom, a finer k-mesh than the energies' moved an energy of adsorption by up to 0.01 eV (0.6%), a wider cell (where the site was the same) by 0.007 eV (0.3%), and more held layers by 0.02 eV (1.1%), where the percentages are of those energies' mean size. Its low work function can bring the program's warning of density in the vacuum, but 7.5 Å more vacuum moved the energies of HN(CH₃)₂, CH₃ and Br by at most 0.001 eV (0.1% of their binding).", "method": "Plane-wave PAW DFT in our DFT code. rev-vdW-DF2 made the structures and vibrations, from starts that learned potentials proposed, and r²SCAN+rVV10, optB88-vdW and RPBE are single points on those structures. optB88-vdW is close kin to rev-vdW-DF2, so their agreement shows little, and RPBE has no dispersion, so it binds large fragments too weakly. A star marks what is adsorbed. Each fragment is alone in its cell on a clean face, where a film that grows is crowded and rough. Energies are electronic, with no zero-point energy unless they say so. The slab is Sc32Si32, with its lowest 32 atoms held, in a cell of 1.16 nm² by 25 Å, with a dipole correction. Its k-mesh is 2×2 shifted for structures and 3×3 for energies, which are extrapolated from a Gaussian smearing of 0.2 eV. Each energy had a search for lower electronic states. rev-vdW-DF2's also tested for a magnet, and the other methods have spin only where it found one. Wavenumbers are with the slab held still, so by the reduced mass the stretch of a bond to one of its atoms is too low, by up to about half where that atom is much the lighter. Reactants and products are each at their lowest found, and apart, from runs that aren't among those timed here. Atoms count as bonded within 1.22 times the sum of their covalent radii plus 0.1 Å, and hollows of different stacking aren't told apart.", "search": "The learned potential PET-MAD began 18 scans and 40 guesses with the bonds half made, and refined the lowest, which it also tried at 24 other places. Another learned potential climbed from 32 copies of the lowest tops. DFT tried 4 of the lowest paths, and a lower one may exist. Moves between sites and conformers are taken to be faster than the step. One calculator jumped between all these structures, which is the likely cause of any warning on its trajectory's energy.", "known_errors": ["Against 15 barriers of small molecules on Ru, Rh, Ir and NiAl, derived from measurements (three are those of functionals that match molecular beams, one of them RPBE), the mean absolute error was 0.41 eV (46% of the mean size) in rev-vdW-DF2, 0.50 (55%) in r²SCAN+rVV10, 0.35 (39%) in optB88-vdW and 0.16 (18%) in RPBE. On average rev-vdW-DF2 put the 7 from the gas 0.56 eV (77%) too low, the 5 splittings on the surface 0.29 eV (31%) too low and the 3 recombinations 0.28 eV (22%) too high. In rev-vdW-DF2, 29 differences between them of over 0.2 eV (0.87 on average) were 58% off, and 86% had the right sign. So rev-vdW-DF2 missed our pass mark (0.2 eV and 25%, with differences under 50% off and 85% right in sign). RPBE met it. Trends between faces are barely tested. No measured case had a halogen, a precursor or a large ligand, or was on Mo or a silicide.", "A random 162 steps were searched again on PET-MAD alone, about three times as hard and from another seed. In rev-vdW-DF2 its top was over 0.1 eV lower (about 14% of a typical barrier) in 24, and that much higher in 11. Only 10 of the lower ones were converged saddles that lead to the products, and those were at most 0.5 eV lower.", "As a test of the program alone, VASP made r²SCAN+rVV10 single points on the same structures for 1099 steps of smaller fragments without spin. Its barriers differed from our DFT code's by a mean 0.004 eV (0.6% of their mean size), and by at most 0.03."], "outcome": "The top is a saddle that was converged on DFT's forces, with a negative curvature along its mode. DFT relaxations from its two sides gave the structures before and after it. Those could stop at 0.05 eV/Å, so either may be a shelf and no true minimum.", "top_above_the_reactants_eV": {"rev-vdW-DF2": 0.35, "r²SCAN+rVV10": 0.39, "optB88-vdW": 0.41, "RPBE": 0.33, "range": "0.08 eV, 22% of their mean size (0.06 eV without RPBE)"}, "reaction_energy_eV": {"rev-vdW-DF2": -0.47, "r²SCAN+rVV10": -0.54, "optB88-vdW": -0.38, "RPBE": -0.67, "range": "0.29 eV, 56% of their mean size (0.16 eV without RPBE)", "signs": "agree"}, "rates": {"about": "By transition-state theory, at kT/h over the highest in free energy of the top and the two sides, with no tunnelling, diffusion or count of equivalent paths. Where two fragments meet, a constant is per site, and is to be multiplied by both coverages. The adsorbate's atoms vibrate harmonically on a rigid slab, with imaginary modes and those under 50 cm⁻¹ raised to that, which understates the entropy of what is loosely bound.", "°C": [200, 300, 400], "forward": {"rev-vdW-DF2_zero_point_change_to_the_top_eV": -0.04, "rev-vdW-DF2_prefactor_over_the_top_at_300_°C_per_s": "1.2e+13", "log10_rate_constant_per_s": {"rev-vdW-DF2": [9.6, 10.3, 10.7], "r²SCAN+rVV10": [9.3, 10.0, 10.5], "optB88-vdW": [9.1, 9.8, 10.3], "RPBE": [9.9, 10.5, 10.9], "range": [0.8, 0.7, 0.6], "range_without_RPBE": [0.5, 0.5, 0.4]}}, "backward": {"rev-vdW-DF2_zero_point_change_to_the_top_eV": 0.06, "rev-vdW-DF2_prefactor_over_the_top_at_300_°C_per_s": "6.4e+12", "log10_rate_constant_per_s": {"rev-vdW-DF2": [3.3, 5.0, 6.2], "r²SCAN+rVV10": [2.2, 4.1, 5.4], "optB88-vdW": [3.7, 5.3, 6.4], "RPBE": [1.4, 3.4, 4.8], "range": [2.3, 1.9, 1.6], "range_without_RPBE": [1.5, 1.2, 1.0]}}}, "in_rev-vdW-DF2": {"apart": {"SiH2OC(CH3)(CHC(CH3)(O))*": "C to 1 Sc (×3); O to 2 Sc; C to 2 Sc; O to 1 Sc; Si to 2 Sc; H to 1 Sc", "acac*": "O to 1 Sc (×2); C to 1 Sc (×2)", "SiH2*": "Si to 4 Sc and 1 Si; H to 2 Sc (×2)"}, "along_the_path": {"before": {"eV_against_the_top_on_the_structures_mesh": -0.35, "parting_O14–Si15_Å": 1.77, "bonded": "C to 1 Sc (×2); O to 1 Sc (×2); C to 2 Sc; Si to 2 Sc; H to 1 Sc"}, "top": {"eV_against_the_top_on_the_structures_mesh": 0.0, "parting_O14–Si15_Å": 2.16, "bonded": "O to 1 Sc (×2); C to 1 Sc (×2); Si to 2 Sc and 1 Si; H to 1 Sc"}, "after": {"eV_against_the_top_on_the_structures_mesh": -0.57, "parting_O14–Si15_Å": 3.53, "bonded": "O to 1 Sc (×2); C to 1 Sc (×3); Si to 2 Sc and 1 Si; H to 1 Sc"}}, "at_the_top": {"bonds_to_the_slab_Å": {"O6–Sc(s)": [2.02], "C7–Sc(s)": [2.48], "C9–Sc(s)": [2.54], "O14–Sc(s)": [2.11], "Si15–Si(s)": [2.62], "Si15–Sc(s)": [2.73, 3.09], "H17–Sc(s)": [1.98]}, "own_bonds_Å": {"C1–C5": 1.5, "C5–O6": 1.32, "C5–C7": 1.4, "C7–C9": 1.45, "C9–C10": 1.52, "C9–O14": 1.38, "O14–Si15": 2.16, "Si15–H16": 1.51, "Si15–H17": 1.64}, "bader_charge_e": -1.9, "bader_charges_e": {"C1": 0.02, "C5": 0.61, "O6": -1.21, "C7": -0.21, "C9": 0.35, "C10": -0.01, "O14": -1.19, "Si15": 1.03}, "work_function_eV": {"clean": 2.93, "with_it": 3.55}, "d_band_centre_of_the_bonded_atoms_when_clean_eV": 1.38, "largest_move_of_a_slab_atom_Å": 0.22, "wavenumbers_cm-1": "197i 82 92 112 121 152 166 174 206 229 230 252 268 292 325 383 397 424 494 561 579 592 738 784 820 918 966 972 993 1003 1092 1119 1185 1224 1318 1326 1341 1404 1410 1419 1432 1472 1566 2010 2818 2908 2918 2966 2967 3020 3043", "structure_Å": "C1 0.00 0.00 3.29; H2 -0.35 -0.46 4.23; H3 -0.90 0.28 2.71; H4 0.58 0.90 3.53; C5 0.82 -1.01 2.52; O6 0.14 -2.04 2.05; C7 2.21 -0.86 2.43; H8 2.63 0.04 2.89; C9 3.16 -1.88 2.02; C10 2.90 -3.31 2.48; H11 1.86 -3.61 2.26; H12 3.05 -3.37 3.58; H13 3.62 -4.02 2.04; O14 4.51 -1.59 2.04; Si15 5.31 0.42 1.94; H16 4.78 0.41 3.36; H17 4.78 1.97 1.89; Sc(s) -0.49 -2.57 0.21; Sc(s) 1.94 0.00 0.12; Sc(s) 4.77 -2.52 0.16; Si(s) 4.60 0.12 -0.57; Sc(s) 7.30 0.13 0.09; Sc(s) 4.42 2.74 0.10"}}, "run_times": ["a search for a fragment's poses with the learned potential PET-MAD (81 atoms): 591 s on 16 vCPUs (AMD EPYC).", "a search for a step's saddles with the learned potential PET-MAD (81 atoms): 1,492 s on 16 vCPUs (Intel Xeon).", "rev-vdW-DF2 search for a saddle and its ends in our DFT code, with the learned potential PET-MAD choosing the steps, 2 runs (81 atoms): 667 to 1,798 s each on 16 vCPUs (Intel Xeon).", "rev-vdW-DF2 relaxation of a slab in our DFT code (64 atoms): 66 s on 16 vCPUs (Intel Xeon).", "rev-vdW-DF2 single point on a slab in our DFT code, with a search for lower electronic states, 3 runs (64 to 81 atoms): 26 to 477 s each on 16 vCPUs (AMD EPYC, Intel Xeon).", "r²SCAN+rVV10 single point on a slab in our DFT code, with a search for lower electronic states, 2 runs (64 to 81 atoms): 99 to 172 s each on 16 vCPUs (AMD EPYC, Intel Xeon).", "optB88-vdW single point on a slab in our DFT code, with a search for lower electronic states, 2 runs (64 to 81 atoms): 34 to 96 s each on 16 vCPUs (AMD EPYC).", "RPBE single point on a slab in our DFT code, with a search for lower electronic states, 2 runs (64 to 81 atoms): 48 to 164 s each on 16 vCPUs (Intel Xeon).", "searches for saddles and their ends with a learned potential, and not DFT (81 atoms): 25 s on one shared H100.", "rev-vdW-DF2 force constants of an adsorbate by finite differences in our DFT code, 3 runs (81 atoms): 910 to 971 s each on 16 vCPUs (Intel Xeon)."]}